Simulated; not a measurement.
{"formula": "V2TeSe3", "space_group": "Pm", "property": "one free layer's structure and bands, and the energy to peel it off the crystal", "method": {"name": "r²SCAN+rVV10", "program": "dft", "known_error": "Layers with moments or a Hubbard U are all but untested against measurement, and in our tests of r²SCAN+rVV10 on others its exfoliation energies lay within the wide scatter of measurements for three crystals and 35% under the one measurement for a fourth, and of gapless layers only graphene has been compared, whose work function it put 0.3 eV too low."}, "notes": ["The layer is polar, so its work functions are for its lower face and then its upper one, by the heights in its structure.", "The layer's values leave out spin–orbit coupling.", "The free layer keeps the order of spins that it has within the crystal, and no other was tried.", "r²SCAN can give a metal moments that the real one lacks, so the layer's may be false, and so may the bands that it has with them.", "The shortest contact between the crystal's layers is Se–Se.", "The layer was relaxed with about 14 Å of vacuum between its images, keeping its symmetry, and wasn't tested for distortions or unstable vibrations. Its cell is converged to about 0.3% by its stress, with any steps made between relaxations in fixed cells.", "The space group and the ground state are the bulk crystal's, as are the sizes of the errors in the later notes, though their warnings about the method hold for the layer too.", "The remaining notes are on the crystal's structure and ground state.", "Without a U, r²SCAN+rVV10 can turn an insulating sulfide or selenide with moments into a metal, as r²SCAN did GaV₄S₈ in our tests, though most such metals had no gap in HSE06 either.", "r²SCAN+rVV10 can give a metal moments that are too large, or that the real one lacks, and can choose the wrong order."], "caution": "The crystal's structure or ground state is in some doubt; see the notes after the results.", "structure": {"free_layer": {"layer_group_in_its_standard_setting": "pm11", "cell": {"a": 3.363, "b": 6.157, "gamma": 90.0}, "columns": ["element", "x", "y", "height_Å", "moment_within_its_sphere_μB"], "atoms": [["V", 0.5, 0.6408, -0.094, 1.34], ["V", 0.0, 0.0684, -0.008, 1.33], ["Te", 0.0, 0.4279, 1.679, -0.1], ["Se", 0.0, 0.7734, -1.679, -0.08], ["Se", 0.5, 0.2789, -1.333, -0.09], ["Se", 0.5, 0.9307, 1.602, -0.12]], "relaxed_in": "r²SCAN+rVV10"}, "bulk_crystal": {"cell": {"a": 6.281, "b": 3.393, "c": 6.144, "beta": 89.83}, "sites": [["V", "1a", 0, 0, 0], ["V", "1b", 0.4256, 0.5, 0.0067], ["Te", "1a", 0.6451, 0, 0.7304], ["Se", "1a", 0.2946, 0, 0.2625], ["Se", "1b", 0.1368, 0.5, 0.7395], ["Se", "1b", 0.7861, 0.5, 0.2044]], "relaxed_in": "r²SCAN+rVV10", "starting_structure": "a calculated one from the Open Quantum Materials Database"}}, "values": {"exfoliation_energy_meV_per_Å2": 23.4, "exfoliation_energy_meV_per_atom": 83, "layer_band_gap_eV": 0.0, "layer_states_at_fermi_level_per_eV_per_atom": 0.28, "layer_work_function_eV": [5.62, 5.35], "layer_step_in_vacuum_level_eV": 0.27, "layer_magnetic_order": "ferromagnetic", "layer_net_moment_μB_per_formula_unit": 2.62, "layer_thickness_between_outermost_nuclei_Å": 3.36, "layer_strain_when_freed_percent": {"least": -2.0, "greatest": -0.9}, "layer_spacing_in_the_crystal_Å": 6.14, "shortest_contact_between_layers_Å": 3.53}, "ground_state": {"method": "r²SCAN+rVV10", "program": "dft", "energy_above_hull_meV_per_atom": 74, "magnetic_order": "ferromagnetic", "kind_of_order_is_decided_in_this_method": false}, "notes_on_the_results": {"notes": ["The remaining notes are on the crystal's structure and ground state.", "The magnetic order is undecided, since the lowest states are too close to rank with confidence."]}, "run_times": {"this_property": ["r²SCAN+rVV10 single point, 12 runs (6 atoms, spin-polarised): from 14 s (153 k-points, cell with vacuum) to 83 s (1,584 k-points) on 16 vCPUs (AMD EPYC), summing to 10 min.", "r²SCAN+rVV10 relaxation in a fixed cell, 5 runs (6 atoms, 144 k-points, spin-polarised, cell with vacuum): from 17 s (4 steps) to 26 s (6 steps) on 16 vCPUs (AMD EPYC), summing to 1.8 min.", "r²SCAN+rVV10 single point with band energies (6 atoms, 153 k-points, bands at 183 k-points, spin-polarised, cell with vacuum): 31 s on 16 vCPUs (AMD EPYC).", "Together these used 3.3 vCPU-hours."]}}